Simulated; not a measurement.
{"what": "The least recoil energy that knocks InF off a surface, as in sputtering and in the ion step of plasma atomic layer etching", "surface": "a rearranged form of amorphous InGaZnO₄ with OH, then modified (OH replaced by F: 2 in the cell, or 1.7 per nm²)", "kick": "It's given to the group InF, led by its In, along the outward normal. All its atoms get the same velocity, whereas a real collision usually hits one. Of a recoil of the In alone, only 86% would be the motion of the group as a whole, so its threshold could be quite different.", "series": "Other records change the material, its ending, the modifier, its coverage, the kicked atoms or the angle.", "method": "Born–Oppenheimer molecular dynamics in plane-wave PAW DFT, with r²SCAN in VASP, a cutoff of 400 eV and no dipole correction. It has Γ alone, Gaussian smearing of 0.08 eV, whose free energy it follows, and the PAW files F, Ga_d, H, In_d, O and Zn.", "search": "The kicked atoms are given one common velocity, and the rest start still, at 0 K. Velocity Verlet moves them on VASP's forces, with no thermostat and a time step that keeps each move under about 0.1 Å. As bonds stretch, the electrons are solved again from spin-polarised starts, and a lower state is taken. A trial near the threshold then goes back to about where that state became the lower. The energy that it still gains is added to the outward motion of the kicked atoms and their ligands. A trial ends once the leading atom has turned back, or has come clear, with whatever it carries, by 2.5 Å more than the covalent radii's sum and at least 4 Å, or by 0.8 Å less once it's over the whole slab and pulled by under 0.2 eV/Å. One that does neither in 1.6 ps or 700 steps, or that nears the slab's next image, counts as not leaving. One that is clear counts as leaving if it has energy to spare. That is its kinetic energy along the normal, less the binding that remains and the numerical drift of the total energy, of which a hot molecule, or one with atoms that weren't kicked, is charged only its rise's share. The binding comes from the slab and the fragment calculated apart, each neutral and as it stands. Kicks are tried until one that takes it off and one that doesn't lie within 6%. That assumes that a stronger kick never does less, which can fail where the atom runs into others or can take them with it. Where that seemed likely, a weaker kick was tried too.", "limits": "This is one site and one direction, and counts only the first flight. What leaves is taken to be neutral, and the electrons stay in their lowest state that was found. Their total spin is free to change, which a real flight may be too quick for, and would then cost more. There are no vibrations, which would spread the threshold, and no spin–orbit coupling, which would lower it for a heavy open-shell atom. It isn't the ion energy at which sputtering begins, since an ion passes on only part of its energy, and that has to be turned outwards.", "check_against_measurements": "Three thresholds in r²SCAN were checked against electron-beam damage. A threshold's largest part is the energy to free an atom, which was checked by 24 elements' cohesive energies, without zero-point or spin–orbit terms. In r²SCAN those are a mean of 0.36 eV (6%) off, and the differences between elements 0.51 eV (25%), of which 94% have the right sign. The three thresholds meet the marks that were set beforehand, and those differences miss theirs, of 20%. Neither check has a surface of this sort, so it's unchecked.", "slab": "Ga₁₂In₁₂Zn₁₂F₂H₁₂O₅₃, over 116 Å². The slab was cut from a glass that the learned potential PET-MAD-S 1.6 quenched from the melt, and that r²SCAN+rVV10 relaxed to zero stress. Its lower part is held, and carries three split water molecules. That potential placed the water, and annealed the slab, and r²SCAN+rVV10 then chose among several forms. This is one patch of 1.2 nm² of one glass, whose sites differ from each other and from other patches'. All that, and any count in its name, describes the surface as it was first made. A further search with nothing added, on learned potentials and then in DFT, found a rearranged form, which is the start here. Its energy against the first, in eV a cell, is -0.44 in r²SCAN+rVV10, -0.20 in RPBE and -0.43 in rev-vdW-DF2. Back bonds broken: 3 Ga–O, 2 In–O and 1 Zn–O. New ones: 2 In–O, 1 Ga–O and 1 Zn–O. A real surface needn't have this form. The modified layer is the lowest, in r²SCAN+rVV10 in our DFT code, of those that learned potentials proposed after 5,055 trial structures. A plasma leaves a layer that is less ordered, and often thicker. Its lattice is r²SCAN+rVV10's, from our DFT code. Its free atoms were relaxed in r²SCAN in VASP, to a largest force of 0.04 eV/Å.", "threshold_in_r²SCAN": {"eV": 9.19, "between_eV": [8.942, 9.434], "found": "as the middle of those two kicks, to within 2.7%", "the_In_leaves_just_above_it_as": "InF(OH)₂"}, "the_kicked_atoms": {"about": "In r²SCAN, before the kick. Bader's charges scatter by about 0.1 e between like atoms.", "kicked_mass_Da": 133.8, "depth_of_the_In_under_the_highest_atom_Å": 1.94, "bonds_to_the_rest_Å": {"In–O": [2.19, 2.2, 2.21, 2.24, 2.27]}, "bonds_within_the_group_Å": {"In–F": [2.02]}, "in_the_way": "Going straight, a kicked In would pass 1.98 Å from O 92. They're 2.24 Å apart at rest, and their covalent radii sum to 2.08. That atom is carried off too.", "Bader_charges_e": {"the_kicked_In": 1.99, "the_whole_group": 1.23, "mean_of_the_atoms_that_hold_it": {"O": -1.29}}, "the_slab's_gap_on_these_k_points_eV": 1.97}, "frozen_removal_energy": {"about": "The energy to take the kicked atoms far away with every atom frozen, theirs and the slab's, as single points on the r²SCAN structure. The slab and the free atoms are each neutral, and each the lowest that a few starting spins led to. The other methods start from r²SCAN's electronic states, and only rVV10 has long-range dispersion. Nothing relaxes, so it's more than a desorption energy.", "eV": {"r²SCAN": 8.31, "r²SCAN+rVV10": 8.64, "PBEsol": 7.83, "RPBE": 6.22, "HSE06": 8.52}, "the_methods": "agree that it costs energy", "spread_eV": 2.41, "spread_%_of_r²SCAN's": 29.1, "moments_in_r²SCAN_μB": {"free InF": 0, "the slab that is left": 2.0}}, "trials_in_r²SCAN": [{"kick_eV": 8.476, "outcome": "InF(OH)₂ hadn't come clear when the time ran out, though any bonds to the slab were stretched far or broken", "after_fs": 1047, "steps_calculated": 701, "highest_rise_of_the_group's_centre_Å": 4.79, "drift_of_the_total_energy_%_of_the_kick": 20.4}, {"kick_eV": 8.942, "outcome": "the In turned back", "after_fs": 987, "steps_calculated": 664, "highest_rise_of_the_group's_centre_Å": 5.07, "drift_of_the_total_energy_%_of_the_kick": 17.6}, {"kick_eV": 9.434, "outcome": "InF(OH)₂ leaves", "after_fs": 537, "steps_calculated": 359, "highest_rise_of_the_group's_centre_Å": 5.75, "binding_that_remains_eV": 0.06, "spare_eV": 0.1, "drift_of_the_total_energy_%_of_the_kick": 9.3}, {"kick_eV": 9.953, "outcome": "InF(OH)₂ leaves", "after_fs": 350, "steps_calculated": 236, "highest_rise_of_the_group's_centre_Å": 5.25, "binding_that_remains_eV": 0.08, "spare_eV": 0.55, "drift_of_the_total_energy_%_of_the_kick": 5.7}, {"kick_eV": 10.5, "outcome": "InF(OH)₂ leaves", "after_fs": 311, "steps_calculated": 218, "highest_rise_of_the_group's_centre_Å": 5.42, "binding_that_remains_eV": 0.08, "spare_eV": 1.02, "drift_of_the_total_energy_%_of_the_kick": 5.0}, {"kick_eV": 11.93, "outcome": "InF(OH)₂ leaves", "after_fs": 222, "steps_calculated": 166, "highest_rise_of_the_group's_centre_Å": 5.08, "kinetic_energy_along_the_normal_eV": 2.66, "binding_that_remains_eV": 0.11, "spare_eV": 2.41, "drift_of_the_total_energy_%_of_the_kick": 3.5}], "the_slowest_flight_that_left": {"about": "In r²SCAN, after the kick of 9.434 eV. The rise, the kinetic energy and the pull are along the normal, for the centre of mass of the kicked atoms with any ligands that hung on them, less any that have broken away. Their moment is that within the PAW spheres, which hold only part of it.", "columns": ["fs", "rise_Å", "kinetic_energy_eV", "the_cell's_potential_energy_eV", "pull_back_eV_per_Å", "moment_μB"], "rows": [[14.8, 0.53, 8.34, 0.98, 3.26, 0.0], [29.8, 1.03, 6.67, 2.17, 3.28, 0.0], [46.3, 1.51, 5.14, 3.44, 3.22, 0.0], [67.3, 2.03, 3.39, 4.62, 3.36, 0.0], [92.8, 2.52, 1.93, 5.97, 2.54, 0.0], [129.66, 3.01, 0.72, 6.71, 1.74, 0.0], [188.95, 3.5, 0.3, 6.84, 0.34, 0.0], [259.13, 4.01, 0.42, 6.5, -0.49, 0.0], [323.63, 4.5, 0.33, 7.19, -0.46, 0.0], [413.63, 5.0, 0.15, 7.11, 0.19, 0.0], [499.13, 5.5, 0.34, 7.28, -0.34, 0.0]], "hardest_pull_eV_per_Å": 3.49, "at_a_rise_of_Å": 0.69, "as_InF(OH)₂_comes_clear": {"angle_from_the_normal_deg": 38, "kinetic_energy_of_its_sideways_motion_eV": 0.19, "kinetic_energy_of_its_rotation_and_vibration_eV": 0.8, "kinetic_energy_of_the_slab_eV": 1.53, "largest_move_of_an_atom_of_the_slab_Å": 1.85}}, "tests_of_the_method": {"The frozen removal energy in r²SCAN on a shifted 2×2 mesh": {"eV": 8.34, "difference_eV": 0.03, "difference_%": 0.4}}, "structure": {"about": "In Å, with atoms counted from 0.", "cell": [[10.829, 0.0, 0.0], [0.318, 10.751, 0.0], [0.0, 0.0, 25.8]], "symbols": ["O", "O", "Zn", "Zn", "O", "In", "In", "O", "O", "O", "Zn", "O", "O", "In", "Ga", "Ga", "O", "O", "O", "O", "O", "Zn", "O", "In", "In", "O", "O", "O", "O", "In", "O", "In", "Zn", "O", "Ga", "Zn", "In", "O", "Zn", "O", "O", "H", "H", "O", "H", "H", "O", "H", "H", "In", "O", "O", "O", "O", "Ga", "O", "O", "Zn", "O", "O", "Ga", "O", "O", "O", "Ga", "Ga", "In", "Zn", "Zn", "In", "In", "Ga", "O", "O", "O", "Ga", "O", "O", "Zn", "Zn", "O", "O", "O", "O", "Ga", "Ga", "Ga", "O", "O", "H", "O", "H", "O", "H", "O", "O", "H", "O", "O", "F", "H", "F", "H"], "positions": [[8.868, 9.608, 3.05], [4.489, 2.702, 5.114], [3.717, 7.121, 3.902], [6.086, 3.032, 4.03], [6.423, 4.947, 3.963], [3.377, 4.463, 5.578], [2.622, 1.39, 5.402], [1.716, 3.176, 5.243], [3.888, 10.652, 4.162], [0.259, 7.92, 5.051], [0.766, 6.134, 4.088], [2.601, 5.678, 4.016], [10.501, 5.272, 5.447], [7.698, 0.346, 4.124], [4.83, 9.322, 5.173], [9.493, 8.29, 4.071], [5.386, 7.717, 4.442], [3.435, 8.628, 6.243], [8.09, 4.944, 6.619], [6.345, 10.305, 5.376], [8.415, 7.617, 5.45], [1.709, 9.127, 5.236], [9.246, 10.39, 5.787], [6.727, 6.307, 5.645], [10.23, 7.105, 6.838], [7.258, 2.042, 5.269], [2.184, 5.177, 7.183], [3.678, 0.929, 7.12], [9.913, 2.411, 6.734], [0.573, 3.853, 6.89], [4.987, 5.459, 6.582], [7.68, 9.351, 6.783], [4.381, 7.154, 7.381], [0.994, 0.127, 5.881], [10.218, 0.599, 6.681], [8.079, 2.971, 6.749], [5.629, 1.426, 6.6], [6.286, 7.765, 7.385], [2.419, 8.978, 7.968], [6.467, 2.804, 7.964], [10.09, 6.826, 2.95], [9.985, 6.903, 2.0], [9.552, 5.044, 5.396], [6.706, 1.677, 2.732], [6.159, 1.301, 2.038], [6.772, 5.285, 3.134], [2.513, 8.651, 3.381], [1.832, 8.44, 2.737], [3.297, 10.146, 3.561], [2.397, 5.449, 9.258], [0.562, 8.526, 7.814], [3.375, 7.432, 8.964], [10.412, 5.438, 8.217], [7.157, 5.69, 9.221], [10.285, 9.278, 9.121], [8.773, 8.266, 8.461], [6.63, 0.116, 8.024], [5.768, 4.598, 8.215], [2.841, 10.243, 9.326], [1.452, 2.232, 8.163], [2.886, 1.216, 8.764], [9.887, 0.3, 8.546], [3.493, 1.913, 10.373], [8.832, 3.017, 9.366], [8.8, 4.884, 8.888], [7.099, 7.512, 9.044], [7.348, 1.439, 9.432], [4.189, 8.68, 10.259], [9.466, 0.632, 12.079], [1.957, 2.525, 11.931], [10.716, 2.162, 9.487], [4.682, 3.292, 10.748], [8.288, 8.132, 12.074], [0.438, 1.112, 11.206], [10.257, 6.486, 12.862], [7.839, 3.775, 11.679], [8.019, 0.044, 10.883], [1.074, 3.892, 10.438], [10.28, 8.39, 12.464], [1.778, 10.173, 11.056], [6.455, 2.809, 10.896], [6.143, 8.554, 10.209], [9.17, 5.089, 10.914], [11.076, 8.922, 10.728], [8.453, 6.335, 12.365], [7.185, 9.457, 11.469], [0.172, 5.208, 11.589], [7.232, 5.092, 12.789], [3.73, 3.76, 12.31], [4.192, 3.778, 13.157], [1.386, 6.439, 10.821], [1.076, 7.372, 10.697], [0.518, 3.878, 12.982], [0.613, 4.255, 13.868], [4.301, 4.585, 9.515], [8.96, 2.506, 12.481], [9.746, 2.966, 12.852], [14.049, 9.158, 11.855], [10.034, -0.665, 13.4], [5.916, 10.145, 12.524], [14.612, 9.673, 12.456], [2.233, 1.09, 13.319], [10.871, -0.395, 13.805]], "held_atoms": [0, 1, 2, 3, 4, 5, 6, 7, 8, 9, 10, 11, 12, 13, 14, 15, 16, 17, 18, 19, 20, 21, 22, 23, 24, 25, 26, 27, 28, 29, 30, 31, 32, 33, 34, 35, 36, 37, 38, 39, 40, 41, 42, 43, 44, 45, 46, 47, 48], "kicked_atoms": [69, 101], "direction_of_the_kick": [0, 0, 1], "moves_of_over_0.2_Å_by_the_end_of_the_trial_at_9.434_eV": {"Zn 57": [0.26, 0.14, -0.12], "O 59": [0.2, 0.31, 0.52], "O 62": [0.83, -0.56, -0.42], "O 63": [0.33, -0.13, 0.08], "Ga 64": [0.16, -0.1, 0.18], "In 66": [0.52, -0.27, -0.2], "Zn 67": [0.11, 0.16, -0.19], "Zn 68": [0.23, 0.05, 0.27], "In 69": [-1.31, 0.85, 5.99], "In 70": [0.37, 0.3, 0.73], "Ga 71": [0.53, -0.39, -0.66], "O 72": [0.21, -0.13, -0.19], "O 73": [0.09, -0.04, 0.5], "O 74": [0.33, -0.03, 0.08], "Ga 75": [0.06, -0.03, 0.26], "O 76": [0.21, 0.04, 0.12], "O 77": [0.29, 0.29, 0.44], "Zn 79": [0.23, 0.18, 0.37], "O 80": [0.36, 0.0, -0.03], "O 82": [0.18, -0.08, 0.13], "O 83": [0.1, 0.28, 0.13], "Ga 84": [0.27, -0.06, 0.13], "Ga 85": [0.22, 0.0, -0.02], "Ga 86": [0.24, 0.36, -0.11], "O 87": [0.36, 0.01, 0.32], "O 88": [-4.11, 0.15, 7.29], "H 89": [-4.0, -0.03, 7.22], "O 90": [0.18, 0.34, -0.08], "H 91": [0.18, 0.31, -0.17], "O 92": [-0.85, -1.57, 3.48], "H 93": [-0.29, -2.48, 2.12], "O 95": [-0.14, 0.0, 0.39], "H 96": [-0.4, 0.0, 0.7], "O 97": [0.28, 0.16, -0.02], "O 98": [-0.14, -0.11, 0.23], "F 99": [0.44, -0.18, 0.28], "H 100": [0.44, 0.04, -0.11], "F 101": [0.36, 2.54, 4.32], "H 102": [-1.68, -0.64, 0.43]}}, "run_times": ["r²SCAN relaxation in VASP (103 atoms): 1,388 s on 32 vCPUs (AMD EPYC).", "single point in VASP (r²SCAN), 8 runs (97 to 103 atoms): 109 to 1,113 s each on 32 vCPUs (AMD EPYC, Intel Xeon).", "single points of a free atom or molecule in VASP, in several spin states (r²SCAN), 5 runs (2 to 6 atoms): 65 to 133 s each on 16 vCPUs (AMD EPYC, Intel Xeon).", "a leg of a r²SCAN trajectory in VASP, 33 runs (103 atoms): 700 to 4,806 s each on 32 vCPUs (AMD EPYC, Intel Xeon).", "single points in VASP (r²SCAN, r²SCAN+rVV10, PBEsol, RPBE), 2 runs (101 to 103 atoms): 256 to 582 s each on 32 vCPUs (AMD EPYC).", "single points of a free atom or molecule in VASP, in several spin states (r²SCAN, r²SCAN+rVV10, PBEsol, RPBE) (2 atoms): 76 s on 16 vCPUs (Intel Xeon).", "r²SCAN single point in VASP, with Bader's charges by critic2 (103 atoms): 156 s on 32 vCPUs (Intel Xeon).", "single points in VASP (r²SCAN, HSE06), 2 runs (101 to 103 atoms): 712 to 2,431 s each on 32 vCPUs (AMD EPYC).", "single points of a free atom or molecule in VASP, in several spin states (r²SCAN, HSE06) (2 atoms): 75 s on 16 vCPUs (Intel Xeon)."]}